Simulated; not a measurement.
{"formula": "Zr5Ga2Bi2", "space_group": "Cmce", "property": "plasma frequency and Fermi velocity", "method": {"name": "r²SCAN", "program": "The DFT code and BoltzTraP2 26.3.1", "known_error": "In our tests on 28 metals, its plasma frequencies missed the measured ones by 13% in the median and were mostly too high, most of all in the magnets Fe and FeSn, at 1.7 and 2.6 times the measured."}, "notes": ["BoltzTraP2 interpolated the bands from 620 irreducible k-points. The sums over the Fermi surface are at 300 K, without spin–orbit coupling. The plasma frequency is Drude's, unscreened. All electrons are taken to have one mean free path λ, which isn't calculated. Correlations that make electrons heavier are left out."], "values": {"plasma_frequency_eV": 2.27, "rms_fermi_velocity_1e5_m_per_s": 2.52, "resistivity_times_mean_free_path_1e-16_ohm_m2": 25.4, "lowest_plasma_frequency_eV": 1.93, "highest_plasma_frequency_eV": 2.6, "resistivity_times_mean_free_path_along_best_axis_1e-16_ohm_m2": 19.7, "resistivity_times_mean_free_path_along_worst_axis_1e-16_ohm_m2": 33.9}, "structure": {"cell": {"a": 14.579, "b": 7.473, "c": 7.404}, "sites": [["Zr", "4a", 0, 0, 0], ["Zr", "16g", 0.1223, 0.1666, 0.3296], ["Ga", "8f", 0, 0.128, 0.6268], ["Bi", "8d", 0.2091, 0, 0]], "relaxed_in": "r²SCAN", "starting_structure": "a calculated one from the Alexandria database"}, "ground_state": {"method": "r²SCAN", "program": "dft", "energy_above_hull_meV_per_atom": 2, "magnetic_order": "none"}, "notes_on_the_results": {"notes": ["The plasma frequency is 2.60 eV along c, 2.22 along b and 1.93 along a, with a root mean square of 2.27. On their own k-mesh, these sums have 0.70 states per eV and atom at the Fermi level.", "The resistivity times λ is 19.7 × 10⁻¹⁶ Ω m² along c, 26.5 along b and 33.9 along a, with a harmonic mean of 25.4."]}, "run_times": {"this_property": ["r²SCAN single point with band energies, 7 runs (18 atoms, 128 k-points): from 17 s (bands at 42 k-points) to 85 s (bands at 620 k-points) on 16 vCPUs (AMD EPYC), summing to 6.1 min.", "BoltzTraP2, band interpolation and Boltzmann transport, 4 runs (18 atoms, 9 bands): from 3 s (42 irreducible k-points) to 4 s (620 irreducible k-points) on 4 vCPUs (AMD EPYC), summing to 14 s.", "Together these used 99 vCPU-minutes."]}}